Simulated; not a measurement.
{"formula": "Pd2CuAu", "space_group": "P4/mmm", "property": "electric field gradients and quadrupole couplings", "method": {"name": "r²SCAN", "program": "our DFT code", "known_error": "These runs use's own PAW data, which differ from the ground state's."}, "notes": ["The gradients are for atoms at rest. Vzz is the tensor's principal value of largest size. A coupling is the size of eQVzz/h, for the isotope's tabulated quadrupole moment Q (Stone, IAEA, INDC(NDS)-0833, 2021).", "Spin–orbit coupling is left out, which can move the gradients at and beside Au. In our tests it moved some heavy elements' by next to nothing, and Bi's in Bi₂Se₃ by over half."], "caution": "Some of these results are doubtful; see the notes after them.", "structure": {"cell": {"a": 2.828, "c": 7.356}, "sites": [["Pd", "2g", 0, 0, 0.2241], ["Cu", "1c", 0.5, 0.5, 0], ["Au", "1d", 0.5, 0.5, 0.5]], "relaxed_in": "r²SCAN", "starting_structure": "a calculated one from the Alexandria database"}, "values": {"sites": {"Pd": {"Vzz_1e21_V_per_m2": -1.52, "asymmetry": 0.0, "isotope": "105Pd", "quadrupole_coupling_size_MHz": 24.3, "highest_NQR_line_MHz": 7.28}, "Cu": {"Vzz_1e21_V_per_m2": -0.98, "asymmetry": 0.0, "isotope": "63Cu", "quadrupole_coupling_size_MHz": 5.22, "highest_NQR_line_MHz": 2.61}, "Au": {"Vzz_1e21_V_per_m2": 0.4, "asymmetry": 0.0, "Vzz_axis": "along c", "isotope": "197Au", "quadrupole_coupling_size_MHz": 5.34, "highest_NQR_line_MHz": 2.67}}}, "ground_state": {"method": "r²SCAN", "program": "our DFT code", "energy_above_hull_meV_per_atom": 12, "magnetic_order": "none"}, "notes_on_the_results": {"notes": ["At Au, a coarser mesh of k-points changes the gradient by 5%.", "By Löwdin's projections in our DFT code, Au's d orbitals hold 9.73 electrons, and dxy + dx²−y² − (dxz + dyz)/2 − dz² is −0.01, with z along the axis of Vzz. These counts move charge from anions to cations, so they compare only between sites with like neighbours, and to about 0.03 electron. A positive imbalance makes Vzz more positive, but uneven p orbitals, which aren't counted, often outweigh it.", "The gradient at Pd is what is left of large parts that cancel. In our repeats of gradients over 0.3 × 10²¹ V/m² that passed our other checks, our DFT code's and VASP's sizes differed by over a quarter at 3 of 36 sites of Pd.", "The gradient at Au is less sure than the known error says. Those of linear gold(I) were 11 to 38% too small, and those of square-planar gold(III) up to 1.9 mm/s off, most of all where the measured one is near zero.", "At Pd and Cu, a coarser mesh of k-points may change the gradient by up to a quarter, or by 0.04 × 10²¹ V/m² where it is small."]}, "run_times": {"this_property": ["Our DFT code, r²SCAN single point with electric field gradients (4 atoms, 16,820 k-points): 1.9 min on 4 vCPUs (Intel Xeon).", "Our DFT code, r²SCAN single point with electric field gradients on a coarser k-mesh as a check (4 atoms, 6,776 k-points): 45 s on 4 vCPUs (Intel Xeon).", "Our DFT code, r²SCAN single point (4 atoms, 3,468 k-points): 25 s on 4 vCPUs (AMD EPYC).", "Together these used 12 vCPU-minutes."]}}